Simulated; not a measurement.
{"formula": "Tl2Y2PaSe6", "space_group": "C2/m", "property": "effective masses", "method": {"name": "r²SCAN+rVV10 without spin–orbit coupling or phonons, as the bare bands' conductivity masses, averaged over each edge's carriers at 300 K", "program": "The DFT code and BoltzTraP2 26.3.1", "known_error": "We have no test on magnets or on bands as narrow as its holes', whose masses depend strongly on the functional, and whose real carriers often hop as small polarons."}, "notes": ["A carrier's mass is the harmonic mean over directions.", "The distance to the next band is the least at one k-point, among the states within 0.1 eV of the edge.", "A density-of-states mass is that of one band with both spins which would hold as many carriers.", "The moments are held in their order, which a real crystal may have lost at 300 K. Another order, even of nearly the same energy, can halve or double a heavy mass.", "Values are capped at 50 mₑ. A heavier mass is only rough, and the interpolation's noise can make it far too light.", "In reality an actinide's 5f bands are much changed by spin–orbit coupling and by correlation, which are left out, so the figures for any edge that is made of them are only a rough guide.", "Coordinates of k are in the reciprocal axes of the conventional cell.", "The remaining notes are on the crystal's structure and ground state.", "Few compounds of Pa have been made, so a missing competing phase is likelier than usual.", "A partly filled 5f shell has several states in r²SCAN, and a calculation can end in one that is up to 0.1 eV per atom above the lowest, with another gap and another ranking of the magnetic orders.", "r²SCAN puts the filled 5f levels of protactinium too high and the empty ones too low, so the real gap may be much wider than r²SCAN's.", "With spin–orbit coupling a gap in r²SCAN+rVV10 is usually too narrow, so it needn't be nearer the real one than the gap without.", "r²SCAN+rVV10 can choose the wrong magnetic order, or give one to a crystal that really has none."], "caution": "Some of these results are doubtful; see the notes after them.", "values": {"electron_mass_mₑ": 2.9, "electron_masses_by_direction_mₑ": {"along b": 2.0, "at 9° from a": 2.4, "at 9° from the normal to the ab plane": 10}, "electron_density_of_states_mass_mₑ": 3.2, "effective_density_of_conduction_states_at_300_K_per_cm3": 1.4e+20, "conduction_bottom_at": "near k = (0.08, 1, −0.34)", "distance_to_the_next_conduction_band_of_its_spin_eV": 0.02, "distance_to_the_conduction_bottom_of_the_other_spin_eV": 0.21, "hole_mass_mₑ": "over 50", "hole_masses_by_direction_mₑ": {"along b": "over 50", "along a": "over 50", "normal to the ab plane": "over 50"}, "hole_density_of_states_mass_mₑ": 14, "effective_density_of_valence_states_at_300_K_per_cm3": 1.3e+21, "valence_top_at": "Γ", "distance_to_the_next_valence_band_of_its_spin_eV": 1.18, "distance_to_the_valence_top_of_the_other_spin_eV": 1.1}, "structure": {"cell": {"a": 7.17, "b": 12.44, "c": 8.064, "beta": 107.38}, "sites": [["Tl", "4g", 0, 0.167, 0], ["Y", "4h", 0, 0.3331, 0.5], ["Pa", "2c", 0, 0, 0.5], ["Se", "4i", 0.2635, 0, 0.2939], ["Se", "8j", 0.2347, 0.1662, 0.7055]], "relaxed_in": "r²SCAN+rVV10", "starting_structure": "a calculated one from the Alexandria database"}, "ground_state": {"method": "r²SCAN+rVV10", "program": "dft", "energy_above_hull_meV_per_atom": 24, "magnetic_order": "ferromagnetic", "kind_of_order_is_decided_in_this_method": false}, "notes_on_the_results": {"notes": ["Holes, whose edge lies at Γ: 59 mₑ along b, 68 along a and 440 normal to the ab plane, with a harmonic mean of 89. Their density-of-states mass, that of one band with both spins which would hold as many carriers as all their valleys do, is 13.8 mₑ. At the edge's own wavevector, the next band of its spin lies 1.89 eV lower. Among the states within 0.1 eV of the edge, that vertical distance falls to about 1.18 eV. The other spin's edge lies about 1.10 eV lower.", "HSE06 puts the conduction bottom at zone-boundary point k = (0, 1, 0), so the electrons' masses may differ from these.", "HSE06 puts the valence top at zone-boundary point k = (0.5, 0.5, −0.5), so the holes' masses may differ from these.", "The gap of these bands, 0.75 eV, is well under HSE06's, 2.18, so their edges may be other states than the real ones, or have other shapes.", "The remaining notes are on the crystal's structure and ground state.", "The ground state's moments on protactinium are the spins alone, without the orbital moments that spin–orbit coupling brings. The real moments on protactinium, and their order, may be quite different, or they may vanish.", "The magnetic order is undecided, since the lowest states are too close to rank with confidence."]}, "run_times": {"this_property": ["r²SCAN+rVV10 single point with band energies, 6 runs (11 atoms, 108 k-points, spin-polarised): from 9 s (bands at 1 k-point) to 78 s (bands at 253 k-points) on 16 vCPUs, summing to 5.0 min.", "BoltzTraP2, band interpolation and Boltzmann transport (11 atoms, 10 bands, 551 irreducible k-points): 6 s on 4 vCPUs (AMD EPYC).", "Together these used 80 vCPU-minutes."]}}